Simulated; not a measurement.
{"formula": "LaPdSi2", "space_group": "Cmcm", "property": "relaxed structure and formation energy", "method": {"name": "r²SCAN", "program": "dft", "known_error": "On alloys and other crystals with few anions or none in our tests, it missed measured formation enthalpies by 0.05 eV per atom and volumes by 1.5% on average. Its competing phases and elements may have used any of our builds. Put on one zero, their energies agreed within 0.13 meV per atom in nine of ten, but about one magnetic run in fifty ended in another state."}, "notes": ["The hull is built from a list of measured and predicted phases of these elements, in the same method. Most of those were relaxed by a learned potential and then loosely by DFT, which in a few left the potential's cell as it was.", "In our tests the cohesive energies of 22 transition metals missed by 0.4 eV per atom on average, and a compound carries its elements' errors in proportion.", "The states at the Fermi level are averaged over about 0.1 eV.", "A label such as Si1 counts that element's sites, in the structure's order.", "The formation energy is relative to double hcp La, fcc Pd (ferromagnetic in r²SCAN, unlike the real metal; the moments lower that metal by about 10 meV per Pd atom) and diamond Si.", "Our list of phases has no other structure of this formula, so none was compared."], "values": {"formation_energy_eV_per_atom": -0.897, "energy_above_hull_meV_per_atom": 17, "cohesive_energy_eV_per_atom": 5.24, "band_gap_eV": 0.0, "states_at_fermi_level_per_eV_per_atom": 0.37, "unenhanced_sommerfeld_coefficient_mJ_per_K2_per_mol_of_atoms": 0.88, "density_g_per_cm3": 6.35, "volume_Å3_per_atom": 19.7, "magnetic_order": "none", "dimensions_of_bonding": 3, "is_polar": false, "nearest_neighbours_Å": {"Pd–Si": 2.44, "Si–Si": 2.45, "La–Si": 3.25}, "neighbours": {"La": "10 Si (4 at 3.25, 4 at 3.26 and 2 at 3.30 Å) and 4 Pd at 3.29 Å", "Pd": "5 Si (2 at 2.44, 1 at 2.46 and 2 at 2.48 Å) and 4 La at 3.29 Å", "Si1": "2 Si at 2.45 Å, 1 Pd at 2.46 Å and 6 La (2 at 3.25 and 4 at 3.26 Å)", "Si2": "4 Pd (2 at 2.44 and 2 at 2.48 Å), 4 Si at 3.04 Å and 4 La (2 at 3.25 and 2 at 3.30 Å)"}, "shortest_distances_of_other_pairs_Å": {"Pd–Pd": 3.86}, "lowest_mixture_of_other_formulas": [{"formula": "La2Pd3Si5", "space_group": "Ibam", "share_of_atoms": 0.625, "formation_energy_eV_per_atom": -0.872, "structure_is_by_analogy": true}, {"formula": "La2PdSi3", "space_group": "P6/mmm", "share_of_atoms": 0.375, "formation_energy_eV_per_atom": -0.984, "structure_is_by_analogy": true}], "energy_above_that_mixture_meV_per_atom": 17}, "structure": {"cell": {"a": 4.345, "b": 17.102, "c": 4.242}, "sites": [["La", "4c", 0, 0.1056, 0.25], ["Pd", "4c", 0, 0.3199, 0.25], ["Si", "4c", 0, 0.464, 0.25], ["Si", "4c", 0, 0.7505, 0.25]], "relaxed_in": "r²SCAN", "before_relaxation": {"source": "a guess, made by putting other elements into a known structure and scaling its cell", "space_group": "P2_1/m", "cell": {"a": 4.082, "b": 4.244, "c": 9.046, "beta": 102.15}, "sites": [["La", "2e", 0.1187, 0.25, 0.215], ["Pd", "2e", 0.3235, 0.25, 0.6509], ["Si", "2e", 0.4263, 0.25, 0.9181], ["Si", "2e", 0.7504, 0.25, 0.4943]]}}, "notes_on_the_results": {"notes": ["DFT reaches this structure both by itself and after a learned potential has taken the relaxation's first steps. No distortion of lower symmetry was looked for, except any that an order of spins or orbitals brings, so the crystal may be unstable against one.", "The crystal's relaxation began in space group P2_1/m with 8 atoms in the primitive cell, and ended within 0.03 Å of the higher symmetry of space group Cmcm.", "The relaxed crystal is itself among the listed phases, one built by analogy with a form of LaPtSi₂.", "No lower state came from starting with parallel or opposed spins."]}, "run_times": {"relaxation_and_ground_state": ["The learned potential PET-MAD, first guess at the structure, which DFT may not use (8 atoms): 10 s on 4 vCPUs (AMD EPYC).", "r²SCAN single point, 9 runs (8 atoms): from 8 s (60 k-points, spin-polarised) to 32 s (224 k-points, spin-polarised, light settings) on 4 vCPUs, summing to 2.6 min.", "r²SCAN single point, 4 runs (16 atoms, spin-polarised, light settings): from 14 s (112 k-points) to 34 s (120 k-points) on 16 vCPUs (Intel Xeon), summing to 90 s.", "r²SCAN relaxation, 3 runs (8 atoms): from 9 s (252 k-points, 4 steps) to 33 s (576 k-points, 6 steps) on 16 vCPUs, summing to 54 s.", "r²SCAN relaxation, 2 runs (8 atoms, 96 k-points): 12 s (4 steps) and 24 s (5 steps) on 4 vCPUs (Intel Xeon).", "r²SCAN single point with band energies (8 atoms, 270 k-points, bands at 236 k-points): 11 s on 16 vCPUs (Intel Xeon).", "Together these used 55 vCPU-minutes."]}}